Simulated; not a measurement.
{"formula": "Cu2CdSnTe2S2", "space_group": "Fmm2", "property": "band gap", "method": {"name": "HSE06, without phonons or spin–orbit coupling, but for the values that name the coupling", "program": "dft", "known_error": "In our tests on 80 compounds of Cu or Ag, HSE06 missed the measured gap by 0.35 eV on average, and was usually too narrow."}, "notes": ["The change that spin–orbit coupling makes to the gap is from HSE06 made self-consistent with it.", "The remaining notes are on the crystal's structure and ground state.", "r²SCAN+rVV10 puts Cu's and Ag's filled d levels too high, so such a compound's gap is typically 0.6 to 1.1 eV too narrow, and can close."], "values": {"band_gap_eV": 0.56, "gap_type": "direct", "valence_top_at": "Γ", "conduction_bottom_at": "Γ", "least_direct_gap_eV": 0.56, "band_gap_with_spin_orbit_eV": 0.49, "least_direct_gap_with_spin_orbit_eV": 0.49}, "structure": {"cell": {"a": 8.31, "b": 8.333, "c": 11.581}, "sites": [["Cu", "8b", 0.25, 0.25, 0], ["Cd", "4a", 0, 0, 0.2059], ["Sn", "4a", 0, 0, 0.7189], ["Te", "8c", 0, 0.247, 0.3694], ["S", "8d", 0.2372, 0, 0.5879]], "relaxed_in": "r²SCAN+rVV10", "starting_structure": "a calculated one from the Open Quantum Materials Database"}, "ground_state": {"method": "r²SCAN+rVV10", "program": "dft", "energy_above_hull_meV_per_atom": 58, "band_gap_eV": 0.0, "band_gap_with_spin_orbit_eV": 0.0, "magnetic_order": "none"}, "notes_on_the_results": {"notes": ["The structure was relaxed as a metal's, since r²SCAN+rVV10 leaves it no gap."]}, "run_times": {"this_property": ["HSE06 single point with band energies, 2 runs (8 atoms, 75 k-points): 19 s (bands at 2 k-points) and 31 s (bands at 4 k-points) on 16 vCPUs (AMD EPYC).", "HSE06 single point (8 atoms, 75 k-points): 34 s on 16 vCPUs (AMD EPYC).", "HSE06+SOC single point with band energies, 4 runs (8 atoms, 75 k-points): from 1.8 min (bands at 2 k-points) to 3.5 min (bands at 10 k-points) on 32 vCPUs (AMD EPYC), summing to 12 min.", "Together these used 6.7 vCPU-hours."]}}